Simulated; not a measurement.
{"formula": "Na14Mg2Te9", "space_group": "P-3", "property": "point defect", "of": {"defect": "Te vacancy", "site": ["Te", "1a", 0, 0, 0]}, "method": {"name": "DD-RSH-CAM supercell at one k-point, with the atoms held where r²SCAN+rVV10 left them after a search in PBEsol, and corrected for its size", "program": "VASP 6.6.1, with our DFT code for the band gap and the permittivities, and pydefect 0.10.1 for the correction", "known_error": "Seven anion vacancies' levels were 0.2 eV from measured ones on average."}, "notes": ["The remaining notes are on the crystal's structure and ground state.", "The gap in r²SCAN+rVV10 is typically 20 to 30% too narrow, by our tests.", "With spin–orbit coupling a gap in r²SCAN+rVV10 is usually too narrow, so it needn't be nearer the real one than the gap without."], "caution": "Some of these results are doubtful; see the notes after them.", "values": {"host_band_gap_eV": 4.02, "stable_charges": [2, 1, 0], "further_charges_may_be_stable": true, "transition_levels": [{"charges": "+2/+1", "above_valence_band_eV": 2.29, "below_conduction_band_eV": 1.73}, {"charges": "+1/0", "above_valence_band_eV": 2.84, "below_conduction_band_eV": 1.19}]}, "structure": {"cell": {"a": 8.786, "c": 12.303}, "sites": [["Na", "2c", 0, 0, 0.251], ["Na", "6g", 0.0241, 0.3498, 0.0891], ["Na", "6g", 0.0538, 0.682, 0.4078], ["Mg", "2d", "1/3", "2/3", 0.7422], ["Te", "1a", 0, 0, 0], ["Te", "2d", "1/3", "2/3", 0.9715], ["Te", "6g", 0.0465, 0.6938, 0.6629]], "relaxed_in": "r²SCAN+rVV10", "starting_structure": "a calculated one from the Alexandria database"}, "ground_state": {"method": "r²SCAN+rVV10", "program": "our DFT code", "energy_above_hull_meV_per_atom": 7, "magnetic_order": "none"}, "notes_on_the_results": {"notes": ["Charges from +2 to 0 were calculated, in a supercell of 75 atoms whose images lie 15.1 Å apart. There, at one mean-value k-point, away from Γ, VASP relaxed eight defect structures with PBEsol, and then, with r²SCAN+rVV10, the best at each charge that the defect held. A relaxation stops, often at its first step in the second functional, once it is predicted to gain under 4 meV more in the first or 8 meV in the second, and that gain is counted. One that runs out of steps may have up to 50 meV left. The size correction (after Kumagai and Oba) uses a static permittivity of 6.5 to 6.7 by axis. Of three sites it is on the one that is lowest at a charge of +2, by 0.25 and 0.34 eV in PBEsol. Its other charges were started only there, and on another site its levels may differ.", "VASP then ran DD-RSH-CAM on three of the defect's structures and on the perfect cell, with the atoms held. Those are the states that were stable in r²SCAN or might become so, and the hybrid hasn't tested any other charge. The valence-band top is the perfect cell's highest level, moved by r²SCAN's step from its k-point to the true top, and the gap of 4.0 eV is DD-RSH-CAM's by our DFT code. These values leave out spin–orbit coupling, which narrows the ground state's gap by 0.23 eV. DD-RSH-CAM's share of exact exchange falls from 100% at short range to 26% at long range, which is the inverse of the crystal's electronic permittivity, and is half way between at 0.5 Å.", "As the Fermi level rises through the gap, the defect's charge goes from +2 to +1, then 0. (+2/+1) lies 2.29 eV above the valence-band top and 1.73 eV below the conduction-band bottom. (+1/0) lies 2.84 eV above the valence-band top and 1.19 eV below the conduction-band bottom. No negative state was found to be stable in the gap.", "Counting from the valence-band top, the study from r²SCAN+rVV10's energies, in HSE06's gap of 3.0 eV, has (+2/+1) at 1.55 eV; (+1/0) at 2.26 eV. That puts (+2/+1) 1.48 eV and (+1/0) 0.77 eV below HSE06's conduction-band bottom.", "At a charge of +2, its 8 nearest Na (at first 3.09 to 3.17 Å away) move by 0.5 to 0.7 Å outwards. At a charge of +1, with one unpaired electron, its 8 nearest Na (at first 3.09 to 3.17 Å away) move by 0.1 to 0.3 Å outwards. At a charge of 0, its 8 nearest Na (at first 3.09 to 3.17 Å away) move by under 0.05 Å on average.", "No run was made at a negative charge, since the search stops where PBEsol shows no level of the defect's own for more electrons, so such a state isn't ruled out.", "The remaining notes are on the crystal's structure and ground state.", "The ground state's band edges weren't searched for again with spin–orbit coupling, so its gap with that may be too wide."]}, "run_times": {"this_property": ["Our DFT code, r²SCAN DFPT permittivity and Born charges with their ground state (25 atoms, 18 k-points, further k-points of its own for the field's response): 67 s on 16 vCPUs (Intel Xeon).", "Our DFT code, RPA@r²SCAN dielectric matrix at one q-point with its ground state (25 atoms, 1 k-point, 3,431 empty bands, 100 eV screening cutoff): 4.2 min on 16 vCPUs (Intel Xeon).", "Our DFT code, DD-RSH-CAM single point (25 atoms, 18 k-points): 3.7 min on 32 vCPUs (Intel Xeon).", "Our DFT code, DD-RSH-CAM's screened stand-in single point with band energies (25 atoms, 18 k-points, bands at 2 k-points): 4.2 min on 32 vCPUs (Intel Xeon).", "Our DFT code, r²SCAN single point (25 atoms, 18 k-points): 22 s on 4 vCPUs (Intel Xeon).", "Our DFT code, r²SCAN single point (25 atoms, 48 k-points): 14 s on 16 vCPUs (Intel Xeon).", "Our DFT code, r²SCAN single point with band energies, 3 runs (25 atoms): from 15 s (24 k-points, bands at 4 k-points) to 28 s (18 k-points, bands at 37 k-points) on 16 vCPUs (Intel Xeon), summing to 67 s.", "Our DFT code, HSE06 single point with band energies (25 atoms, 18 k-points, bands at 2 k-points): 3.5 min on 32 vCPUs (Intel Xeon).", "Our DFT code, r²SCAN DFPT Γ-point phonons, permittivity and Born charges with their ground state (25 atoms, 18 k-points, further k-points of its own for the field's response): 3.1 min on 16 vCPUs (Intel Xeon).", "pydefect, finite-size charge corrections, 10 runs: 2 to 3 s each on 4 vCPUs, summing to 21 s.", "Its runs, timed or not, include those on the perfect crystal, and the semilocal search for the defect's structures."]}}